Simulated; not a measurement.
{"formula": "LaMgNiIn3", "space_group": "Pmma", "property": "relaxed structure and formation energy", "method": {"name": "r²SCAN", "program": "dft", "known_error": "On alloys and other crystals with few anions or none in our tests, it missed measured formation enthalpies by 0.05 eV per atom and volumes by 1.5% on average. Its competing phases and elements may have used any of our builds. Put on one zero, their energies agreed within 0.13 meV per atom in nine of ten, but about one magnetic run in fifty ended in another state."}, "notes": ["A learned potential took the relaxation's first steps, and DFT finished it. No distortion of lower symmetry was looked for, except any that an order of spins or orbitals brings, so the crystal may be unstable against one.", "The hull is built from a list of measured and predicted phases of these elements, in the same method. Most of those were relaxed by a learned potential and then loosely by DFT, which in a few left the potential's cell as it was.", "In our tests the cohesive energies of 22 transition metals missed by 0.4 eV per atom on average, and a compound carries its elements' errors in proportion.", "The states at the Fermi level are averaged over about 0.1 eV.", "A label such as In1 counts that element's sites, in the structure's order.", "Our list of phases has no other structure of this formula, so none was compared."], "structure": {"cell": {"a": 8.282, "b": 4.302, "c": 7.477}, "sites": [["La", "2e", 0.25, 0, 0.398], ["Mg", "2a", 0, 0, 0], ["Ni", "2e", 0.25, 0, 0.799], ["In", "2f", 0.25, 0.5, 0.055], ["In", "4j", 0.0636, 0.5, 0.6988]], "relaxed_in": "r²SCAN", "before_relaxation": {"source": "a guess, made by putting other elements into another crystal's structure, and relaxing or resizing it with learned potentials", "space_group": "Pmma", "cell": {"a": 8.221, "b": 4.325, "c": 7.51}, "sites": [["La", "2e", 0.25, 0, 0.3968], ["Mg", "2a", 0, 0, 0], ["Ni", "2e", 0.25, 0, 0.7946], ["In", "2f", 0.25, 0.5, 0.0539], ["In", "4j", 0.0631, 0.5, 0.6976]]}}, "values": {"formation_energy_eV_per_atom": -0.471, "energy_above_hull_meV_per_atom": 0, "cohesive_energy_eV_per_atom": 3.39, "band_gap_eV": 0.0, "states_at_fermi_level_per_eV_per_atom": 0.27, "unenhanced_sommerfeld_coefficient_mJ_per_K2_per_mol_of_atoms": 0.63, "density_g_per_cm3": 7.06, "volume_Å3_per_atom": 22.2, "magnetic_order": "none", "dimensions_of_bonding": 3, "is_polar": false, "nearest_neighbours_Å": {"Mg–Ni": 2.56, "Ni–In": 2.75, "La–Ni": 3.0}, "neighbours": {"La": "1 Ni at 3.00 Å, 10 In (2 at 3.35, 4 at 3.45 and 4 at 3.47 Å) and 2 Mg at 3.63 Å", "Mg": "2 Ni at 2.56 Å (180° apart), 8 In (4 at 3.01 and 4 at 3.16 Å) and 2 La at 3.63 Å", "Ni": "2 Mg at 2.56 Å, 6 In (4 at 2.75 and 2 at 2.88 Å) and 1 La at 3.00 Å", "In1": "2 Ni at 2.88 Å, 4 Mg at 3.01 Å, 4 In (2 at 3.08 and 2 at 3.18 Å) and 2 La at 3.35 Å [distorted cuboctahedron]", "In2": "2 Ni at 2.75 Å (103° apart), 4 In at 3.08 to 3.18 Å, 2 Mg at 3.16 Å and 4 La (2 at 3.45 and 2 at 3.47 Å)"}, "lowest_mixture_of_other_formulas": [{"formula": "LaNiIn4", "space_group": "Cmcm", "share_of_atoms": 0.5, "formation_energy_eV_per_atom": -0.494, "structure_is_from": "the Materials Project"}, {"formula": "LaMg2In2", "space_group": "I4/mmm", "share_of_atoms": 0.312, "formation_energy_eV_per_atom": -0.46, "structure_is_from": "OQMD"}, {"formula": "MgNi2", "space_group": "P6_3/mmc", "share_of_atoms": 0.125, "formation_energy_eV_per_atom": -0.167, "structure_is_from": "the Materials Project"}, {"formula": "LaIn2", "space_group": "Imma", "share_of_atoms": 0.062, "formation_energy_eV_per_atom": -0.67, "structure_is_from": "the Materials Project"}], "energy_above_that_mixture_meV_per_atom": -17}, "notes_on_the_results": {"notes": ["The formation energy is relative to double hcp La, hcp Mg, ferromagnetic fcc Ni and tetragonal In.", "The relaxed crystal is itself among the listed phases, one built by analogy with a form of CeMgRhIn₃.", "No lower state came from starting with parallel or opposed spins.", "Its electrons could fill whole bands, but these overlap the next by at least 0.84 eV."]}, "run_times": {"relaxation_and_ground_state": ["The learned potential PET-OMat, first guess at the structure, which DFT may not use (12 atoms): 13 s on 4 vCPUs (AMD EPYC).", "r²SCAN single point, 6 runs (12 atoms): from 14 s (128 k-points, light settings) to 33 s (128 k-points, spin-polarised, light settings) on 4 vCPUs (AMD EPYC), summing to 2.4 min.", "r²SCAN single point, 5 runs: from 10 s (12 atoms, 350 k-points) to 17 s (24 atoms, 64 k-points, spin-polarised, light settings) on 16 vCPUs (AMD EPYC), summing to 74 s.", "r²SCAN relaxation (12 atoms, 160 k-points, 5 steps): 14 s on 16 vCPUs (AMD EPYC).", "r²SCAN single point with band energies (12 atoms, 168 k-points, bands at 170 k-points): 13 s on 16 vCPUs (AMD EPYC).", "Together these used 37 vCPU-minutes."]}}